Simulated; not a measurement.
{"formula": "LiCaBi", "space_group": "Pnma", "property": "effective masses", "method": {"name": "r²SCAN+rVV10 without spin–orbit coupling or phonons, as the bare bands' conductivity masses, averaged over each edge's carriers at 300 K", "program": "The DFT code and BoltzTraP2 26.3.1", "known_error": "In our tests on two lead chalcogenides, of whose gaps spin–orbit coupling takes much, masses without it were about four times the measured ones or more."}, "notes": ["A carrier's mass is the harmonic mean over directions.", "The distance to the next band is the least at one k-point, among the states within 0.1 eV of the edge.", "The remaining notes are on the crystal's structure and ground state.", "The ground state's two gaps alone don't show whether spin–orbit coupling has inverted the bands.", "Without spin–orbit coupling, the gap in r²SCAN+rVV10 of a compound of Pb, Bi or Po can be far wider than the real one, as it is in PbTe and Bi₂Te₃.", "With spin–orbit coupling a gap in r²SCAN+rVV10 is usually too narrow, unless the bands are inverted, so it needn't be nearer the real one than the gap without."], "caution": "Some of these results are doubtful; see the notes after them.", "structure": {"cell": {"a": 7.752, "b": 4.698, "c": 8.441}, "sites": [["Li", "4c", 0.1513, 0.25, 0.072], ["Ca", "4c", 0.0105, 0.25, 0.7026], ["Bi", "4c", 0.2679, 0.25, 0.4001]], "relaxed_in": "r²SCAN+rVV10", "starting_structure": "a calculated one from the Materials Project"}, "values": {"electron_mass_mₑ": 0.51, "electron_masses_by_direction_mₑ": {"along b": 0.34, "along c": 0.51, "along a": 1.1}, "electron_density_of_states_mass_mₑ": 1.3, "effective_density_of_conduction_states_at_300_K_per_cm3": 3.9e+19, "conduction_bottom_at": "Γ", "distance_to_the_next_conduction_band_eV": 0.0, "hole_mass_mₑ": 0.24, "hole_masses_by_direction_mₑ": {"along a": 0.11, "along c": 0.48, "along b": 0.68}, "hole_density_of_states_mass_mₑ": 0.31, "effective_density_of_valence_states_at_300_K_per_cm3": 4.3e+18, "valence_top_at": "Γ", "distance_to_the_next_valence_band_eV": 0.15}, "ground_state": {"method": "r²SCAN+rVV10", "program": "dft", "energy_above_hull_meV_per_atom": 0, "magnetic_order": "none"}, "notes_on_the_results": {"notes": ["Spin–orbit coupling, which is left out, takes much of HSE06's gap, so the real masses may be far from these, and even several times lighter.", "Spin–orbit coupling may invert these bands, which would make these masses false."]}, "run_times": {"this_property": ["r²SCAN+rVV10 single point with band energies, 6 runs (12 atoms, 90 k-points): from 7 s (bands at 40 k-points) to 22 s (bands at 320 k-points) on 16 vCPUs (AMD EPYC), summing to 82 s.", "BoltzTraP2, band interpolation and Boltzmann transport (12 atoms, 5 bands, 706 irreducible k-points): 18 s on 4 vCPUs (AMD EPYC).", "Together these used 23 vCPU-minutes."]}}